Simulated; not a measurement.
{"formula": "Ti2InC", "space_group": "P6_3/mmc", "property": "the optical frequencies, with the atoms that move in each", "method": {"name": "lattice dynamics at Γ, starting from the crystal as relaxed in revPBE+D3", "program": "our DFT code", "run_in": "revPBE+D3", "as_run": ["Our DFT code calculated the vibrations at Γ by perturbation theory in revPBE+D3, for the relaxed crystal."], "in_general": "The harmonic frequencies at the zone centre of the primitive cell are calculated in the ground state's own method and magnetic order, for a metal or an insulator. They leave out the longitudinal shift, anharmonicity and the rest of the zone, so they can't show that a crystal is stable. Against 15 or more crystals' measurements, r²SCAN's and HSE06's highest frequency was typically 2 or 3% off, more if soft. Our DFT code gives the force constants, or VASP the forces on displaced atoms, from which our own scripts take them. The scripts impose the crystal's symmetry and the acoustic sum rule, and find the modes."}, "notes": ["Our DFT code calculated the vibrations at Γ by perturbation theory in revPBE+D3, for the relaxed crystal."], "structure": {"cell": {"a": 3.09, "c": 13.927}, "sites": [["Ti", "4f", "1/3", "2/3", 0.5797], ["In", "2c", "1/3", "2/3", 0.25], ["C", "2a", 0, 0, 0]], "relaxed_in": "revPBE+D3", "starting_structure": "a calculated one from the Materials Project"}, "values": {"lowest_optical_vibration_at_Γ_in_cm⁻¹": 72, "highest_vibration_at_Γ_without_the_longitudinal_shift_in_cm⁻¹": 662}, "notes_on_the_results": {"notes": ["Optical vibrations at Γ in cm⁻¹, each with the element that has the largest share of its kinetic energy: 72 (×2, 99% In), 92 (×2, 89% Ti), 107 (×2, 48% In), 137 (97% In), 156 (89% Ti), 216 (48% In), 272 (×2, 99% Ti), 275 (×2, 100% Ti), 382 (100% Ti), 393 (97% Ti), 605 (89% C), 614 (89% C), 661 (×2, 89% C), 662 (×2, 89% C).", "Each element's frequency in cm⁻¹, if one of its atoms moved in every primitive cell, all in step, with the other atoms held, as a root mean square over sites and directions: Ti 279, In 106 and C 610. That leaves out the forces between an atom and its own copies, the nearest 3.1 Å away, so an atom that moved alone could be far faster. The root mean square of all the frequencies at Γ, with the three acoustic ones as zero, is 367 cm⁻¹."]}, "run_times": {"this_calculation": ["Our DFT code, revPBE+D3 DFPT Γ-point phonons with their ground state (8 atoms, 1,024 k-points): 44 s on 16 vCPUs (AMD EPYC)."]}}